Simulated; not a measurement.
{"formula": "Dy2CoGe2", "space_group": "C2/m", "property": "altermagnetism and spin splitting", "method": {"name": "r²SCAN", "program": "our DFT code", "known_error": "Its classing of a given order agreed with a second analysis for all 137 antiferromagnets in our tests, so it is as sure as the calculated order and structure."}, "notes": ["These values belong to the calculated collinear order, which may well not be the real one, and another order would have others.", "The class leaves out the moments of the 4f electrons that are held in the core, and so holds only while those have no order of their own.", "The remaining notes are on the crystal's structure and ground state.", "Dy is calculated as trivalent, with its 4f electrons held in the core, so their moment and levels are left out. Its PAW file is pslibrary's, regenerated with an added f projector that was set by agreement with VASP.", "r²SCAN puts the magnetic metals Cr, Fe and Co too low in energy beside many of their compounds, so one that has been made can seem unstable, most of all where that element is among its competing phases.", "r²SCAN can give a metal moments that are too large, or that the real one lacks, and can choose the wrong order."], "values": {"is_altermagnet_without_4f_moments": false, "largest_spin_moment_within_a_sphere_without_4f_moments_μB": 1.22}, "structure": {"cell": {"a": 10.437, "b": 4.215, "c": 10.16, "beta": 118.66}, "sites": [["Dy", "4i", 0.0059, 0, 0.3329], ["Dy", "4i", 0.1852, 0, 0.1067], ["Co", "4i", 0.273, 0, 0.6312], ["Ge", "4i", 0.3464, 0, 0.4308], ["Ge", "4i", 0.4877, 0, 0.1263]], "relaxed_in": "r²SCAN", "starting_structure": "a calculated one from the Materials Project"}, "ground_state": {"method": "r²SCAN", "program": "our DFT code", "energy_above_hull_meV_per_atom": 10, "magnetic_order_without_4f_moments": "antiferromagnetic"}, "notes_on_the_results": {"notes": ["In the calculated order, spins are parallel out to 4.22 Å, and opposed in all of the Co–Co pairs at 5.00 Å and in all at 5.63 Å. The real crystal's pattern can be another.", "It isn't an altermagnet, since a translation takes one spin's atoms to the other's, which makes the two spins' bands the same at every k-point. None of the orders that were searched is one."]}}